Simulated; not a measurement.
{"formula": "Ti2TaMn2", "space_group": "Cmcm", "property": "electric field gradients and quadrupole couplings", "method": {"name": "r²SCAN", "program": "dft", "known_error": "In our tests on 74 crystals, none a known magnet or with a U, 83 quadrupole couplings lay typically 10% from the measured ones, but small ones can be far off, and in four salts with nearly degenerate d orbitals Fe's Mössbauer splittings were mostly 1.6 to 3 times too large."}, "notes": ["The gradients are for atoms at rest. Vzz is the tensor's principal value of largest size. A coupling is the size of eQVzz/h, for the isotope's tabulated quadrupole moment Q (Stone, IAEA, INDC(NDS)-0833, 2021). A site's number counts its element's sites in the structure's order.", "Spin–orbit coupling is left out, which can move the gradients at and beside Ta. In our tests it moved some heavy elements' by next to nothing, and Bi's in Bi₂Se₃ by over half.", "The gradients are those of the magnetic state, whose order, uneven filling of the orbitals or slight distortion can give a site a gradient or an asymmetry that the structure's symmetry forbids. Where it makes a site's atoms differ, the largest is given. An NQR line leaves out the hyperfine field of that order, which would split it.", "The remaining notes are on the crystal's structure and ground state.", "r²SCAN can give a metal moments that are too large, or that the real one lacks, and can choose the wrong order."], "caution": "Some of these results are doubtful; see the notes after them.", "values": {"sites": {"Ti1": {"Vzz_1e21_V_per_m2": -0.68, "asymmetry": 0.06, "isotope": "49Ti", "quadrupole_coupling_size_MHz": 4.04, "highest_NQR_line_MHz": 0.865}, "Ti2": {"Vzz_1e21_V_per_m2": 4.26, "asymmetry": 0.31, "isotope": "49Ti", "quadrupole_coupling_size_MHz": 25.5, "highest_NQR_line_MHz": 5.4}, "Ta": {"Vzz_1e21_V_per_m2": -9.21, "asymmetry": 0.22, "isotope": "181Ta", "quadrupole_coupling_size_MHz": 706, "highest_NQR_line_MHz": 151}, "Mn1": {"Vzz_1e21_V_per_m2": 1.22, "asymmetry": 0.97, "isotope": "55Mn", "quadrupole_coupling_size_MHz": 9.7, "highest_NQR_line_MHz": 2.58}, "Mn2": {"Vzz_1e21_V_per_m2": 2.09, "asymmetry": 0.06, "Vzz_axis": "along b", "isotope": "55Mn", "quadrupole_coupling_size_MHz": 16.6, "highest_NQR_line_MHz": 4.99}}}, "structure": {"cell": {"a": 3.029, "b": 21.444, "c": 4.38}, "sites": [["Ti", "4c", 0, 0.0471, 0.25], ["Ti", "4c", 0, 0.2366, 0.25], ["Ta", "4c", 0, 0.8572, 0.25], ["Mn", "4c", 0, 0.4521, 0.25], ["Mn", "4c", 0, 0.6459, 0.25]], "relaxed_in": "r²SCAN", "starting_structure": "a calculated one from the Alexandria database"}, "ground_state": {"method": "r²SCAN", "program": "dft", "energy_above_hull_meV_per_atom": 22, "magnetic_order": "ferromagnetic", "kind_of_order_is_decided_in_this_method": false}, "notes_on_the_results": {"notes": ["By Löwdin's projections, Mn1's d orbitals hold 6.01 electrons, and dxy + dx²−y² − (dxz + dyz)/2 − dz² is +0.05, with z along the axis of Vzz; Mn2's d orbitals hold 6.03 electrons, and dxy + dx²−y² − (dxz + dyz)/2 − dz² is −0.05, with z along the axis of Vzz. These counts move charge from anions to cations, so they compare only between sites with like neighbours, and to about 0.03 electron. A positive imbalance makes Vzz more positive, but uneven p orbitals, which aren't counted, often outweigh it.", "At Ti1, Ti2 and Ta, a coarser mesh of k-points may change the gradient by up to a quarter, or by 0.04 × 10²¹ V/m² where it is small.", "Where the asymmetry is near 1, Vzz's sign and axis say little.", "The remaining notes are on the crystal's structure and ground state.", "The magnetic order is undecided, since the lowest states are too close to rank with confidence."]}, "run_times": {"this_property": ["r²SCAN single point with electric field gradients, 2 runs (10 atoms, spin-polarised): 2.0 min (1,875 k-points) and 3.6 min (3,200 k-points) on 16 vCPUs (AMD EPYC).", "r²SCAN single point (10 atoms, 720 k-points, spin-polarised): 62 s on 16 vCPUs (AMD EPYC).", "Together these used 1.8 vCPU-hours."]}}